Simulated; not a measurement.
{"property": "XPS core-level shifts at a defect", "host": "zircon, ZrSiO₄", "formula": "ZrSiO4", "space_group": "I4_1/amd", "defect": "F on a site of O next to a vacancy of Zr", "symbol": "F_O–v_Zr(-3)", "charge": -3, "series": ["Core-level shifts of F in zircon, ZrSiO₄", "Core-level shifts of the host's atoms around a guest on a site of O next to a vacancy of Zr in zircon, ZrSiO₄"], "method": "Every value is calculated by DFT, and not measured, in the plane-wave PAW program VASP 6.6.1. The cell has 180 sites, on a lattice from r²SCAN in our DFT code, with one mean-value k-point, a cutoff of 410 eV and the PAW files F, O, Si_GW and Zr_sv. The start is the lowest state of this charge in an earlier search of many sites, shapes and spins, in r²SCAN and HSE06. Its relaxation is in the meta-GGA r²SCAN, as a closed shell. That state's bonds, charges and core levels are used to choose at most three atoms, within 5.5 Å of the defect. On that structure, r²SCAN, the screened hybrid HSE06 and the GGA PBEsol give each one's binding energy as the difference of two total energies (ΔSCF), without and with a whole core hole. Its electron leaves the cell, the valence electrons relax, and the atoms and the other core electrons are held. The hole has no spin, and there is no spin–orbit coupling. Such an energy holds a constant of the PAW file, so only its shift is given, from a reference in the same supercell. Our own code aligns each cell with the perfect one by its far atoms' core levels, and takes out the potential of a charged defect's images, as Kumagai and Oba's point charges (Phys. Rev. B 89, 195205) in the crystal's calculated static permittivity. Bader charges are from critic2, with the smooth valence density summed in the whole density's basins, so they can differ from all-electron ones. The warm-ups start from neutral atoms' density, which in a charged cell draws a harmless warning from VASP's mixer (BRMIX).", "definitions": "A positive shift is to a higher binding energy. It's that between two peaks of one sample, with one Fermi level, in the limit of few defects. A defect that moves the Fermi level also moves all the peaks together, which isn't counted. A charged defect's own potential is counted, with no screening by free carriers or by a nearby defect of the other sign. The initial-state part is from the Kohn–Sham core level in the ground state, and the screening part is the rest, which is negative where the electrons screen the hole better than at the reference. The final state is the one that an SCF with a closed shell reached, and there are no satellites, widths or intensities. Few atoms lie beside a dilute defect, so a shift doesn't show that its peak could be seen. A small v is a vacancy.", "lab_check": "This method missed its lab check, whose mark was a mean miss of 25%. On 36 shifts of a host's atom with one or two known bonds changed, r²SCAN's mean miss was 0.63 eV, or 56% of the measured shifts' mean size (59% in HSE06 and 52% in PBEsol). Of the 34 that were measured at 0.3 eV or more, it gave 33 the right sign and 1 almost no shift, but it gave the smaller shift of Si–H in silicon the wrong sign. All are lines of O, C, Si, Ge or As, so no metal's line was checked, and none was measured at a lone defect in a bulk crystal. They are of the same bond at a surface, at an interface or in a film, where its strain, screening and charge differ. Our shift was too large in 13 of the 14 where our defect was charged (mostly O–H), and too small in 15 of the 22 where it was neutral. On 6 shifts between two forms of a guest, mostly in heavily doped or implanted samples, r²SCAN's mean miss was 2.55 eV (89%), with every sign right. Most of that miss is from two shifts in SiO₂ between forms of opposite charge, which it made about 2.5 times too large.", "known_error": "In our tests in r²SCAN, a cell about twice as large moved 35 shifts at 16 charged defects by a mean 0.02 eV (1.5% of their mean size) and at most 0.08, and 12 shifts at 6 neutral ones by a mean 0.04 eV (6%) and at most 0.15, at a deep defect in silicon. A cutoff of 600 eV with harder PAW files for the light elements moved 20 shifts by a mean 0.01 eV (0.7%). Like atoms' core levels in the perfect cells differ by up to 0.04 eV, and mostly by under 0.01, so a shift of under 0.1 eV means little. Searching 61 defects again, with three times the random moves, found a lower state at 7 of their 183 stable charges (4%).", "notes": ["In our tests on a few gas molecules, the frozen core of this PAW file for Si made Si 2p shifts about 10% larger than all-electron ΔSCF's in PySCF with bonds to F or Cl, and about 20% with bonds to O."], "lines": [{"line": "F 1s", "atom": "F1", "which": "the defect's own F", "neighbours_in_r²SCAN": "1 Si at 1.62 Å and 1 Zr at 2.42 Å", "Bader_charge_in_r²SCAN_e": -0.84, "against": "the line of F_O(+1) in the same crystal", "shift_eV": {"r²SCAN": -2.08, "HSE06": -2.11, "PBEsol": -1.98}, "agreement_between_methods": "The three methods agree on the sign. They span 0.13 eV, or 6% of their mean size.", "parts_in_r²SCAN_eV": {"initial_state": -2.18, "screening": 0.1}, "alignment_and_images_included_in_r²SCAN_eV": -1.17, "reference_sites_in_r²SCAN": [{"neighbours": "1 Si at 1.68 Å and 2 Zr at 2.31 to 2.53 Å", "Bader_charge_e": -0.87}]}, {"line": "Si 2p", "atom": "Si2", "which": "the Si whose bonds the defect changes most, or one of several such, which is on or near a site of its own, 1.6 Å from the nearest part of the defect", "neighbours_in_r²SCAN": "3 O at 1.60 Å and 1 F at 1.62 Å", "Bader_charge_in_r²SCAN_e": 3.19, "against": "the line of Si in the perfect crystal", "shift_eV": {"r²SCAN": 0.07, "HSE06": 0.09, "PBEsol": 0.03}, "agreement_between_methods": "The three methods agree that it's within 0.1 eV of zero. They span 0.06 eV.", "parts_in_r²SCAN_eV": {"initial_state": -0.08, "screening": 0.15}, "alignment_and_images_included_in_r²SCAN_eV": -0.89, "reference_sites_in_r²SCAN": [{"neighbours": "4 O at 1.62 Å", "Bader_charge_e": 3.19}]}, {"line": "O 1s", "atom": "O4", "which": "the O whose bonds the defect changes most, or one of several such, which is on or near a site of its own, 2.2 Å from the nearest part of the defect", "neighbours_in_r²SCAN": "1 Si at 1.59 Å and 1 Zr at 2.06 Å", "Bader_charge_in_r²SCAN_e": -1.44, "against": "the line of O in the perfect crystal", "shift_eV": {"r²SCAN": -2.01, "HSE06": -2.07, "PBEsol": -1.95}, "agreement_between_methods": "The three methods agree on the sign. They span 0.12 eV, or 6% of their mean size.", "parts_in_r²SCAN_eV": {"initial_state": -2.04, "screening": 0.03}, "alignment_and_images_included_in_r²SCAN_eV": -0.88, "reference_sites_in_r²SCAN": [{"neighbours": "1 Si at 1.62 Å and 2 Zr at 2.13 to 2.28 Å", "Bader_charge_e": -1.48}]}], "structure_in_r²SCAN": {"shape": "One F lies on a 3-fold site of O, with 1 Si at 1.62 Å and 1 Zr at 2.42 Å. An 8-fold site of Zr is empty, 2.17 Å from the F.", "largest_force_eV_per_Å": 0.03, "nearest_and_most_shifted_atoms": {"columns": "atom, x, y and z (Å from the defect's middle), Bader charge (e), and initial-state shift (eV; F 1s, O 1s, Si 2p and Zr 3d) from its own site in the perfect crystal, or for one of the defect's own atoms from its reference", "rows": ["F1 0.003 1.049 0.275 -0.84 -2.18", "Si2 -0.001 2.325 1.278 +3.19 -0.08", "O3 2.191 -1.036 -0.654 -1.44 -2.02", "O4 -0.002 -3.243 0.114 -1.44 -2.04", "O5 -2.200 -1.025 -0.660 -1.44 -2.02", "O6 -0.002 3.456 0.144 -1.50 -0.43", "Zr7 -0.005 2.217 -1.846 +2.74 -0.73", "O8 -0.007 0.315 -2.357 -1.44 -1.49", "O9 -0.003 -2.373 -2.423 -1.45 -1.78", "O10 -1.343 -1.023 1.881 -1.45 -1.77", "O11 1.336 -1.017 1.883 -1.45 -1.78", "O12 -1.230 2.264 2.306 -1.50 -0.44", "O13 1.225 2.272 2.311 -1.50 -0.41", "O14 2.068 2.246 -1.340 -1.49 -0.55", "O15 -2.076 2.246 -1.340 -1.49 -0.55", "Si16 -0.007 -1.019 -3.239 +3.19 -1.15", "Si17 -0.004 -1.044 2.724 +3.19 -1.29"]}, "references": {"F_O(+1)": "One F lies on a 3-fold site of O, with 1 Si at 1.68 Å and 2 Zr at 2.31 to 2.53 Å."}, "primitive_cell_Å": ["3.3114 3.3114 2.9940", "-3.3114 -3.3114 2.9940", "3.3114 -3.3114 -2.9940"], "supercell_matrix": [[-3, -2, -2], [2, 0, -1], [0, -1, 2]], "nearest_image_Å": 13.8}, "run_times": ["r²SCAN relaxation in VASP, with core levels and a triplet's single point, 2 runs (179 to 180 atoms): 1,967 to 6,530 s each on 16 vCPUs (Intel Xeon).", "r²SCAN relaxation of the perfect cell in VASP, with core levels (180 atoms): 726 s on 16 vCPUs (AMD EPYC).", "r²SCAN single point in VASP, and its Bader charges in critic2, 3 runs (179 to 180 atoms): 317 to 434 s each on 16 vCPUs (AMD EPYC, Intel Xeon).", "r²SCAN single points without a core hole and with each, in VASP, from a semilocal warm-up, 4 runs (179 to 180 atoms): 454 to 1,185 s each on 16 vCPUs (AMD EPYC).", "HSE06 single point without a core hole, in VASP, from a semilocal warm-up, 3 runs (179 to 180 atoms): 1,585 to 2,058 s each on 16 vCPUs (AMD EPYC, Intel Xeon).", "HSE06 single point with a core hole, in VASP, from a semilocal warm-up, 6 runs (179 to 180 atoms): 1,510 to 2,491 s each on 16 vCPUs (AMD EPYC, Intel Xeon).", "PBEsol single points without a core hole and with each, in VASP, from a semilocal warm-up, 4 runs (179 to 180 atoms): 409 to 865 s each on 16 vCPUs (AMD EPYC, Intel Xeon).", "PBEsol single point without a core hole, in VASP, from a semilocal warm-up (180 atoms): 254 s on 16 vCPUs (AMD EPYC)."]}